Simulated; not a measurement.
{"material": "amorphous SiO₂/largely crystalline HfO₂ with an oxide layer of 75% Gd and 25% Ge", "family": "dipole layers between amorphous silica and largely crystalline hafnia", "design": {"dopant": "Ge", "codopant": "Gd", "share": 75}, "added_cations_1e14_per_cm2": {"Gd": 5.44, "Ge": 1.81}, "method": "Learned potentials made this structure. NEP89 quenched the two films, and PET-MAD relaxed them, and then, with every mass set to 25 u, melted the middle of the stack at 5000 K, held it at 3200 K for 4.5 ps, cooled it to 1400 K in 9 ps and then to 100 K, and relaxed it. r²SCAN in VASP at 420 eV (PAW, Γ point, dipole correction) then relaxed it for up to 12 steps, towards 0.12 eV/Å. Atoms tagged 0 stayed where the potentials put them, and those tagged 2 moved as one body. A threshold shift is the vacuum step of a blank, which is the same stack with a layer of HfO₂, less this stack's. The learned potential is poor for open 4f shells, so it melted Y in place of Gd, and only the DFT relaxation tells the two apart. There Gd is trivalent, with its 4f electrons held in the core, so their levels are left out of the gap. Our DFT code has no PAW file of Eu, Gd or Yb with 4f in the core, so VASP calculated these cells. The undoped ones are our DFT code's.", "check_against_measurements": "This method missed its check: for six elements, differences between mean shifts were 0.32 V off, where 0.25 was allowed and predicting no change gives 0.44. That supports a large change's direction, and not its size. The other quantities are unchecked. Measured with Gd alone, in other stacks: about −0.35 V from a cap of unknown dose, though +0.11 V without the gate's silicon overlayer (Caraveo-Frescas et al., Applied Physics Letters, 2012). No measured shift was compared for Ge.", "limits": "There is no silicon channel, gate metal or fixed charge, and the layer was put at the interface by hand. The potentials have no explicit long-range electrostatics. PET-MAD's energies favour large dipoles more than r²SCAN's do, so it probably exaggerates differences between layers. The slab's free faces can set its gap. The melt's height is fixed by an assumed volume for each oxide, which the added thickness mostly repeats.", "note": "This is one small glass. Its step scatters from glass to glass by 0.6 to 1.2 V, depending on the layer, so only the mean of many is a prediction. A state's shares are of its weight inside VASP's PAW spheres, and another division would give other shares.", "zero_of_the_shifts": "The blank only adds HfO₂ to HfO₂, which should shift nothing, yet its vacuum step lies 0.26 ± 0.05 V from that of the stack with no layer, for an unknown cause. So the zero of these shifts is unsure by about that much, and those from the blank were mostly more negative than the measured ones.", "threshold_shift_of_all_cells_V": {"mean": -0.382, "standard_error": 0.074, "cells": 127, "mean_from_the_stack_with_no_layer": -0.122}, "r2SCAN": {"vacuum_step_hafnia_less_silica_eV": -1.395, "slab_gap_eV": 3.812, "highest_filled_state_shares": {"Si": 0.0, "O": 0.9, "Hf": 0.06, "Gd": 0.04, "Ge": 0.0}, "lowest_empty_state_shares": {"Si": 0.0, "O": 0.38, "Hf": 0.25, "Gd": 0.1, "Ge": 0.27}, "threshold_shift_V": -0.517, "largest_force_left_eV_per_angstrom": 0.096, "dopants": {"Gd": {"effective_coordination_number": 5.92, "oxygen_bond_angstrom": 2.326, "share_of_its_oxygens_on_Si": 0.31, "share_of_its_oxygens_on_Hf": 0.69}, "Ge": {"effective_coordination_number": 4.41, "oxygen_bond_angstrom": 1.788, "share_of_its_oxygens_on_Si": 0.56, "share_of_its_oxygens_on_Hf": 0.44}}, "Si_O_Si_bridges": 42, "oxygens_on_one_Si": 12, "O_O_bonds": 0}, "structure_from_the_learned_potentials": {"cell_angstrom": [10.5, 10.5, 29.0], "elements": "Si Si O O O O Si Si O Si Si Si O O Si O O O O O Si Si Si O Si Si O O Si Si O Si O O O O O Si Si O O O O O O O O O O O Si O Si O O O Si O O O Si O O O O O O O O Si Si O O O O O O O O Hf Hf O Hf Hf O O Hf O O Hf Hf O O O Hf O O O O O O O Hf O O Hf Hf Hf Hf O O Hf Hf O O O Hf Hf O O O O O O Hf O O Hf Hf O O O O Hf O O Hf O O O Hf O Hf O O Gd Gd O O O Gd Ge O O Gd O O O O Gd Ge O Gd O O", "tags": "010100010111011111010101011000001110111100011011101101011010000110011010122222112222222112211212121211111112222112212221112122121212211111221111111111111111111111111", "positions_angstrom": [[0.085, 1.847, 6.285], [1.092, 8.17, 9.242], [5.733, 1.923, 8.948], [1.714, 2.654, 12.041], [9.48, 2.924, 5.654], [9.494, 8.159, 6.225], [8.336, 3.964, 6.281], [0.791, 9.321, 11.795], [6.788, 7.422, 5.996], [3.168, 2.653, 11.344], [6.852, 1.609, 10.076], [3.384, 0.037, 12.327], [6.843, 3.628, 5.706], [2.95, 6.732, 11.781], [4.269, 7.652, 11.419], [4.276, 3.286, 12.385], [8.028, 6.704, 13.11], [7.8, 4.885, 14.973], [8.656, 5.58, 6.177], [6.429, 7.649, 14.96], [0.212, 9.227, 6.576], [9.707, 4.8, 11.119], [4.4, 2.756, 8.553], [9.015, 4.287, 12.539], [8.275, 7.118, 6.657], [8.774, 7.246, 9.763], [9.956, 10.216, 11.712], [4.267, 8.167, 5.214], [3.259, 9.254, 5.964], [3.869, 7.798, 8.332], [1.657, 8.867, 5.853], [5.261, 3.991, 5.967], [7.269, 0.723, 15.467], [3.583, 2.381, 15.977], [1.577, 9.144, 10.424], [4.216, 2.88, 5.342], [3.946, 9.133, 11.914], [7.787, 1.604, 14.231], [7.86, 5.122, 13.371], [3.532, 3.266, 9.849], [1.594, 2.156, 5.736], [10.28, 0.24, 6.089], [2.362, 7.375, 8.76], [4.608, 7.728, 9.81], [0.576, 7.9, 12.466], [8.092, 7.309, 8.277], [8.348, 1.635, 9.43], [3.601, 1.08, 11.133], [6.628, 2.755, 11.196], [3.715, 9.208, 7.535], [5.879, 3.265, 12.531], [8.583, 5.795, 10.475], [5.203, 6.975, 5.893], [6.432, 2.452, 13.842], [8.313, 3.641, 7.862], [5.557, 7.282, 12.336], [6.766, 7.705, 13.352], [0.012, 2.103, 7.887], [10.399, 7.187, 9.609], [4.516, 6.73, 7.333], [3.172, 1.799, 6.013], [5.078, 5.465, 5.268], [3.427, 1.845, 7.624], [0.627, 5.433, 11.619], [9.93, 3.608, 10.025], [3.462, 0.288, 5.457], [4.916, 3.97, 7.58], [3.951, 0.545, 13.723], [9.151, 2.416, 14.696], [9.313, 2.744, 8.755], [1.474, 6.52, 12.494], [0.502, 9.185, 8.195], [8.406, 9.711, 20.22], [4.429, 4.215, 21.973], [1.953, 2.46, 23.731], [4.762, 5.965, 23.785], [10.011, 2.458, 23.786], [1.953, 5.962, 23.732], [2.367, 8.874, 15.634], [9.634, 6.434, 18.111], [3.319, 9.462, 22.258], [7.202, 9.464, 23.73], [5.907, 7.711, 23.36], [0.655, 4.207, 23.361], [4.429, 0.713, 21.974], [1.901, 7.713, 21.772], [0.654, 7.709, 23.359], [0.102, 7.958, 16.819], [7.613, 3.01, 17.539], [0.657, 0.708, 23.361], [8.57, 9.461, 22.258], [1.08, 0.668, 15.203], [9.83, 4.189, 18.717], [9.681, 0.71, 21.973], [4.444, 4.284, 19.526], [7.152, 7.708, 21.772], [4.435, 0.801, 18.925], [1.953, 9.46, 23.731], [3.027, 9.418, 20.148], [7.203, 5.964, 23.732], [8.438, 6.039, 20.076], [2.554, 7.616, 18.014], [7.678, 4.06, 19.31], [6.006, 5.557, 19.492], [5.924, 2.818, 19.679], [1.745, 6.877, 15.965], [1.126, 4.07, 19.658], [3.318, 5.964, 22.258], [5.904, 0.711, 23.36], [4.761, 9.461, 23.785], [7.199, 2.46, 23.73], [3.174, 0.326, 15.498], [0.686, 9.879, 16.827], [10.012, 5.959, 23.783], [1.902, 4.212, 21.775], [5.859, 7.673, 17.649], [8.568, 2.458, 22.259], [8.569, 5.959, 22.258], [4.759, 2.465, 23.786], [0.6, 6.21, 19.558], [3.096, 2.684, 20.192], [8.416, 0.966, 12.878], [9.679, 4.207, 21.974], [8.46, 2.262, 20.134], [3.319, 2.464, 22.258], [7.151, 0.711, 21.774], [0.656, 1.973, 19.465], [5.904, 4.213, 23.362], [9.397, 0.62, 19.25], [7.149, 4.213, 21.775], [7.943, 5.486, 17.519], [1.902, 0.714, 21.773], [9.68, 7.71, 21.971], [1.608, 7.937, 19.69], [0.598, 9.684, 19.182], [3.206, 5.741, 20.188], [6.189, 0.597, 19.938], [0.285, 5.503, 16.589], [4.43, 7.713, 21.971], [10.011, 9.459, 23.785], [2.38, 0.829, 19.545], [8.338, 8.027, 18.173], [6.937, 7.486, 19.536], [5.733, 9.122, 19.878], [4.936, 10.262, 16.408], [5.852, 1.848, 17.037], [0.213, 1.535, 13.236], [8.29, 8.468, 10.663], [1.569, 6.269, 14.075], [2.366, 0.239, 17.58], [9.211, 3.854, 16.367], [8.114, 9.929, 11.728], [3.421, 5.563, 15.942], [4.997, 4.085, 17.436], [7.227, 9.32, 16.549], [1.75, 10.337, 12.644], [7.328, 9.198, 13.121], [9.511, 0.286, 17.287], [2.457, 4.045, 18.148], [4.232, 9.081, 18.147], [3.386, 3.977, 16.647], [6.376, 4.768, 12.806], [6.134, 5.913, 16.34], [6.808, 0.157, 10.779], [7.101, 0.409, 18.229]]}, "structure_after_r2SCAN": {"cell_angstrom": [10.5, 10.5, 29.0], "elements": "Si Si O O O O Si Si O Si Si Si O O Si O O O O O Si Si Si O Si Si O O Si Si O Si O O O O O Si Si O O O O O O O O O O O Si O Si O O O Si O O O Si O O O O O O O O Si Si O O O O O O O O Hf Hf O Hf Hf O O Hf O O Hf Hf O O O Hf O O O O O O O Hf O O Hf Hf Hf Hf O O Hf Hf O O O Hf Hf O O O O O O Hf O O Hf Hf O O O O Hf O O Hf O O O Hf O Hf O O Gd Gd O O O Gd Ge O O Gd O O O O Gd Ge O Gd O O", "tags": "010100010111011111010101011000001110111100011011101101011010000110011010122222112222222112211212121211111112222112212221112122121212211111221111111111111111111111111", "positions_angstrom": [[0.085, 1.847, 6.285], [1.089, 8.163, 9.234], [5.733, 1.923, 8.948], [1.731, 2.656, 12.004], [9.48, 2.924, 5.654], [9.494, 8.159, 6.225], [8.336, 3.964, 6.281], [0.837, 9.281, 11.817], [6.788, 7.422, 5.996], [3.191, 2.654, 11.331], [6.848, 1.572, 10.064], [3.444, 0.014, 12.291], [6.843, 3.628, 5.706], [3.009, 6.692, 11.766], [4.312, 7.62, 11.387], [4.288, 3.294, 12.381], [8.095, 6.655, 13.057], [7.897, 4.826, 14.927], [8.656, 5.58, 6.177], [6.444, 7.519, 14.895], [0.212, 9.227, 6.576], [9.755, 4.784, 11.084], [4.4, 2.756, 8.553], [9.086, 4.242, 12.5], [8.275, 7.118, 6.657], [8.782, 7.219, 9.752], [9.977, 10.142, 11.784], [4.267, 8.167, 5.214], [3.259, 9.254, 5.964], [3.869, 7.798, 8.332], [1.657, 8.867, 5.853], [5.261, 3.991, 5.967], [7.279, 0.627, 15.387], [3.522, 2.271, 15.883], [1.576, 9.126, 10.42], [4.216, 2.88, 5.342], [3.993, 9.105, 11.875], [7.765, 1.54, 14.167], [7.934, 5.073, 13.332], [3.548, 3.28, 9.846], [1.594, 2.156, 5.736], [10.28, 0.24, 6.089], [2.362, 7.375, 8.76], [4.634, 7.715, 9.783], [0.672, 7.862, 12.5], [8.092, 7.309, 8.277], [8.354, 1.634, 9.438], [3.645, 1.084, 11.118], [6.626, 2.691, 11.212], [3.715, 9.208, 7.535], [5.887, 3.242, 12.529], [8.606, 5.762, 10.453], [5.203, 6.975, 5.893], [6.412, 2.429, 13.859], [8.313, 3.641, 7.862], [5.615, 7.232, 12.268], [6.81, 7.632, 13.303], [0.012, 2.103, 7.887], [10.404, 7.168, 9.586], [4.516, 6.73, 7.333], [3.172, 1.799, 6.013], [5.078, 5.465, 5.268], [3.427, 1.845, 7.624], [0.674, 5.426, 11.558], [9.968, 3.595, 9.998], [3.462, 0.288, 5.457], [4.916, 3.97, 7.58], [4.022, 0.495, 13.692], [9.139, 2.326, 14.62], [9.313, 2.744, 8.755], [1.538, 6.461, 12.472], [0.502, 9.185, 8.195], [8.447, 9.589, 20.134], [4.451, 4.076, 21.866], [1.975, 2.321, 23.624], [4.784, 5.826, 23.678], [10.034, 2.319, 23.679], [1.975, 5.824, 23.625], [2.348, 8.776, 15.568], [9.659, 6.325, 18.049], [3.341, 9.323, 22.151], [7.224, 9.325, 23.623], [5.929, 7.572, 23.253], [0.677, 4.068, 23.254], [4.451, 0.574, 21.867], [1.923, 7.574, 21.666], [0.676, 7.57, 23.252], [0.089, 7.865, 16.745], [7.595, 2.949, 17.464], [0.68, 0.569, 23.254], [8.592, 9.322, 22.151], [1.069, 0.571, 15.151], [9.848, 4.071, 18.669], [9.704, 0.57, 21.866], [4.477, 4.137, 19.45], [7.174, 7.57, 21.666], [4.451, 0.662, 18.851], [1.975, 9.321, 23.624], [3.037, 9.283, 20.058], [7.225, 5.825, 23.626], [8.452, 5.909, 20.003], [2.525, 7.494, 17.926], [7.704, 3.94, 19.24], [6.038, 5.404, 19.381], [5.945, 2.681, 19.591], [1.746, 6.78, 15.918], [1.132, 3.955, 19.587], [3.34, 5.825, 22.151], [5.926, 0.572, 23.254], [4.783, 9.322, 23.678], [7.221, 2.321, 23.623], [3.166, 0.22, 15.423], [0.699, 9.777, 16.75], [10.034, 5.82, 23.676], [1.924, 4.072, 21.668], [5.924, 7.536, 17.586], [8.59, 2.319, 22.152], [8.591, 5.82, 22.151], [4.781, 2.326, 23.679], [0.628, 6.095, 19.498], [3.132, 2.546, 20.097], [8.355, 0.95, 12.775], [9.701, 4.068, 21.867], [8.484, 2.133, 20.046], [3.341, 2.325, 22.151], [7.173, 0.572, 21.667], [0.684, 1.846, 19.395], [5.926, 4.074, 23.255], [9.444, 0.501, 19.194], [7.171, 4.074, 21.668], [7.998, 5.387, 17.468], [1.924, 0.575, 21.666], [9.702, 7.571, 21.864], [1.609, 7.831, 19.609], [0.626, 9.582, 19.108], [3.238, 5.588, 20.09], [6.198, 0.472, 19.844], [0.333, 5.414, 16.549], [4.452, 7.574, 21.864], [10.034, 9.32, 23.678], [2.408, 0.705, 19.452], [8.387, 7.912, 18.149], [6.96, 7.351, 19.453], [5.778, 8.993, 19.801], [4.916, 10.149, 16.305], [5.839, 1.734, 16.942], [0.211, 1.508, 13.163], [8.311, 8.439, 10.657], [1.61, 6.132, 14.037], [2.374, 0.136, 17.495], [9.285, 3.72, 16.326], [8.11, 9.897, 11.704], [3.412, 5.469, 15.913], [4.947, 3.936, 17.375], [7.293, 9.198, 16.476], [1.813, 10.319, 12.616], [7.36, 9.137, 13.112], [9.536, 0.192, 17.236], [2.397, 3.901, 18.062], [4.254, 8.938, 18.05], [3.34, 3.862, 16.575], [6.438, 4.73, 12.79], [6.168, 5.747, 16.283], [6.805, 0.093, 10.714], [7.102, 0.293, 18.142]]}, "run_times": ["melt and quench of 2 cells with the learned potential PET-MAD, 64 runs (165 atoms): 3,140 to 6,475 s each on 4 vCPUs (AMD EPYC, Intel Xeon).", "r²SCAN relaxation in VASP, 128 runs (165 atoms): 1,196 to 7,557 s each on 16 vCPUs (AMD EPYC, Intel Xeon).", "HSE06 single point in VASP, 4 runs (165 atoms): 1,632 to 2,377 s each on 16 vCPUs (AMD EPYC)."]}